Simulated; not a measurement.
{"formula": "CaAgSn", "space_group": "P-6m2", "property": "Bader charges", "method": {"name": "r²SCAN, with Bader's analysis of the density", "program": "our DFT code", "known_error": "In our tests on over 100 crystals, our DFT code's and VASP's mean charges of an element differed by 0.01 e in the median, and by about 0.3 e at most, in perchlorates, where our DFT code's match a calculation with all the electrons."}, "notes": ["Sites are numbered by element in the order of the structure's list, and are given only where an element's atoms differ by 0.05 e or more.", "A Bader charge is not an oxidation state: in a salt it's usually smaller, and in an alloy it also counts how the atoms share the space.", "Our own script averages the atoms' charges, and gives any maximum of the density on a bond between two like atoms of a non-metal or metalloid to those atoms.", "Electrons between the atoms, as in an electride, count as an atom's unless the density has a maximum there.", "The values leave out spin–orbit coupling."], "structure": {"cell": {"a": 4.809, "c": 11.035}, "sites": [["Ca", "1a", 0, 0, 0], ["Ca", "2g", 0, 0, 0.3317], ["Ag", "1d", "1/3", "2/3", 0.5], ["Ag", "2i", "2/3", "1/3", 0.1889], ["Sn", "1f", "2/3", "1/3", 0.5], ["Sn", "2h", "1/3", "2/3", 0.1436]], "relaxed_in": "r²SCAN", "starting_structure": "a calculated one, made by putting other elements into a structure from the Materials Project or the Crystallography Open Database and relaxing it with the learned potential PET-OMat"}, "values": {"mean_charges_e": {"Ca": 1.39, "Ag": -0.66, "Sn": -0.72}, "charges_of_unlike_sites_e": {"Sn1": -0.79, "Sn2": -0.69}, "mean_basin_volumes_Å3": {"Ca": 14.5, "Ag": 26.9, "Sn": 32.2}}, "ground_state": {"method": "r²SCAN", "program": "our DFT code", "energy_above_hull_meV_per_atom": 0, "magnetic_order": "none"}, "run_times": {"this_property": ["Our DFT code, r²SCAN single point with Bader charges (9 atoms, 500 k-points): 26 s on 4 vCPUs (AMD EPYC)."]}}